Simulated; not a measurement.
{"formula": "Cu6Zn3Sn3Se4S8", "space_group": "Cm", "property": "point defect", "of": {"defect": "S vacancy", "site": ["S", "2a", 0.0335, 0, 0.084]}, "method": {"name": "HSE06 supercell at one k-point, with the atoms held where r²SCAN left them after a search in PBEsol, and corrected for its size", "program": "VASP 6.6.1, with our DFT code for the band gap and the permittivities, and pydefect 0.10.1 for the correction", "known_error": "Seven anion vacancies' levels were 0.5 eV from measured ones on average."}, "notes": ["VASP then ran HSE06 on one of the defect's structures and on the perfect cell, with the atoms held. Those are the states that were stable in r²SCAN or might become so, and the hybrid hasn't tested any other charge. The valence-band top is the perfect cell's highest level, moved by r²SCAN's step from its k-point to the true top, and the gap of 0.9 eV is HSE06's by our DFT code. These values leave out spin–orbit coupling, which hardly changes the ground state's gap.", "The remaining notes are on the crystal's structure and ground state.", "r²SCAN puts Cu's and Ag's filled d levels too high, so such a compound's gap is typically 0.6 to 1.1 eV too narrow, and can close."], "caution": "Some of these results are doubtful; see the notes after them.", "values": {"host_band_gap_eV": 0.93, "stable_charges": [0], "further_charges_may_be_stable": true, "transition_levels": []}, "structure": {"cell": {"a": 7.799, "b": 7.742, "c": 17.033, "beta": 103.3}, "sites": [["Cu", "4b", 0, 0.2345, 0], ["Cu", "4b", 0.1628, 0.2498, 0.3289], ["Cu", "4b", 0.3354, 0.2361, 0.6698], ["Zn", "2a", 0.1785, 0, 0.8422], ["Zn", "2a", 0.507, 0, 0.5133], ["Zn", "2a", 0.8412, 0, 0.1723], ["Sn", "2a", 0.0023, 0, 0.5086], ["Sn", "2a", 0.3323, 0, 0.1702], ["Sn", "2a", 0.6662, 0, 0.8401], ["Se", "2a", 0.2189, 0, 0.4168], ["Se", "2a", 0.5495, 0, 0.0791], ["Se", "2a", 0.695, 0, 0.4161], ["Se", "2a", 0.8852, 0, 0.7499], ["S", "2a", 0.0335, 0, 0.084], ["S", "2a", 0.3686, 0, 0.7529], ["S", "4b", 0.0493, 0.2551, 0.5973], ["S", "4b", 0.2141, 0.2437, 0.9275], ["S", "4b", 0.3772, 0.2565, 0.2578]], "relaxed_in": "r²SCAN", "starting_structure": "a calculated one from the Materials Project"}, "ground_state": {"method": "r²SCAN", "program": "our DFT code", "energy_above_hull_meV_per_atom": 18, "magnetic_order": "none"}, "notes_on_the_results": {"notes": ["Charges from +2 to 0 were calculated, in a supercell of 96 atoms whose images lie 11.0 Å apart. There, at one mean-value k-point, away from Γ, VASP relaxed eight defect structures with PBEsol, and then, with r²SCAN, the best at each charge that the defect held. A relaxation stops, often at its first step in the second functional, once it is predicted to gain under 4 meV more in the first or 8 meV in the second, and that gain is counted. One that runs out of steps may have up to 50 meV left. The size correction (after Kumagai and Oba) uses a static permittivity of 10.9 to 12.0 by axis, from our DFT code's perturbation theory with r²SCAN. That functional gives this crystal a direct gap of only 0.19 eV, so the permittivity is a rough one, from a coarse k-mesh that avoids the points of high symmetry. Of three sites it is on the one that is lowest at a charge of +2, by 0.05 and 0.08 eV in PBEsol. Its other charges were started only there, and on another site its levels may differ. Of the five sites that S has, only three were calculated.", "The defect is neutral at every Fermi level, with no level found in the gap. No positive state was found to be stable in the gap. No negative state was found to be stable in the gap.", "Counting from the valence-band top, the study from r²SCAN's energies, in the same gap, has no level in the gap.", "At a charge of 0, its 2 nearest Cu (at first 2.29 Å away) move about 0.55 Å outwards, its nearest Zn (at first 2.36 Å away) moves about 0.5 Å outwards, and its nearest Sn (at first 2.45 Å away) moves about 0.55 Å inwards.", "No run was made at a negative charge, since the search stops where PBEsol shows no level of the defect's own for more electrons, so such a state isn't ruled out.", "The remaining notes are on the crystal's structure and ground state.", "The ground state's band edges weren't searched for again with spin–orbit coupling, so its gap with that may be too wide."]}, "run_times": {"this_property": ["Our DFT code, r²SCAN single point (24 atoms, 24 k-points): 33 s on 4 vCPUs (AMD EPYC).", "Our DFT code, HSE06 single point with band energies, 2 runs (24 atoms, 48 k-points): 6.8 min (bands at 1 k-point) and 8.6 min (bands at 5 k-points) on 32 vCPUs (AMD EPYC).", "Our DFT code, HSE06 single point (24 atoms, 48 k-points): 6.0 min on 32 vCPUs (AMD EPYC).", "Our DFT code, r²SCAN single point with band energies (24 atoms, 48 k-points, bands at 4 k-points): 16 s on 16 vCPUs (AMD EPYC).", "Our DFT code, r²SCAN DFPT permittivity and Born charges with their ground state (24 atoms, 18 k-points): 13 min on 16 vCPUs (AMD EPYC).", "Our DFT code, r²SCAN DFPT Γ-point phonons with their ground state (24 atoms, 18 k-points): 2.9 h on 16 vCPUs (AMD EPYC).", "pydefect, finite-size charge corrections, 5 runs: 2 to 3 s each on 4 vCPUs (AMD EPYC), summing to 13 s.", "Its runs, timed or not, include those on the perfect crystal, and the semilocal search for the defect's structures."]}}